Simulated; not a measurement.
{"series": "A molecule parts over two of the surface's atoms (the etchant: HF; the surface: fluorinated β-Ga₂O₃(010), with 2.9 terminal F and 8.7 bridging F per nm²; the site: 2; the cation's halogens: F₂; the atoms to which its halves are drawn: Ga and O)", "what_changes": "the proton's relay", "about": "These values are gathered from the members' own records, and the series may have further members that aren't given here. A pair of members is compared in the methods that have both. The methods disagree on it if two put it in opposite orders, each by more than any stated margin, and it's otherwise too close to tell if one is within that margin. Signs are counted likewise. A percentage is null where the mean size is within the margin. Agreement between methods doesn't show that they're right.", "quantities": [{"quantity": "the barrier from the lowest earlier minimum on the surface to the saddle, in eV", "methods_and_checks": ["Plane-wave PAW DFT on slabs in VASP 6.6.1, with no zero-point terms. A learned potential proposed the structures, r²SCAN+rVV10 converged them, and any other method is a single point on those. This sort of step hasn't been checked against measurements. Where 17 saddles from the same search were set against experiments, mostly for small molecules on silicon and metals, r²SCAN+rVV10's energy from the gas was off by 0.38 eV on average (70% of their mean size), and too low in 16. These checks, and any counts of repeated searches, are from calculations in our DFT code, another code. The quickest 26 of 28 steps that were searched afresh in both codes had the same sort of outcome, though in one a search found only a part of the path. Their r²SCAN+rVV10 barriers and other energies differed by a mean 0.018 eV (under 2%), and by at most 0.05 eV but for two reaction energies (0.13 and 0.28 eV), whose searches probably found different products. The other 2 weren't compared. RPBE has no dispersion term, so can put a state that dispersion binds, as it does a large adsorbed molecule, far too high. The methods' agreement is therefore also counted without it."], "members": [{"member": "H₂O", "note": "Its own record lists a doubt.", "r²SCAN+rVV10": 1.38, "HSE06-D3(BJ)": 1.36, "rev-vdW-DF2": 1.24, "RPBE": 1.12}, {"member": "none", "note": "Its own record lists a doubt. ", "r²SCAN+rVV10": 1.04, "HSE06-D3(BJ)": 1.08, "rev-vdW-DF2": 0.98, "RPBE": 1.02}], "agreement": {"margin": 0.03, "all methods but RPBE": {"on_each_member's_sign": {"agree": 2, "disagree": 0}, "on_each_pair's_order": {"agree": 1, "disagree": 0}}, "all methods": {"on_each_member's_sign": {"agree": 2, "disagree": 0}, "on_each_pair's_order": {"agree": 1, "disagree": 0}}, "HSE06-D3(BJ) against r²SCAN+rVV10": {"on_each_member's_sign": {"agree": 2, "disagree": 0}, "on_each_pair's_order": {"agree": 1, "disagree": 0}, "mean_difference": 0.01, "mean_absolute_difference_as_percent_of_the_mean_size": 2.5, "mean_absolute_difference_in_changes_between_members_as_percent_of_their_mean_size": 17.6}, "rev-vdW-DF2 against r²SCAN+rVV10": {"on_each_member's_sign": {"agree": 2, "disagree": 0}, "on_each_pair's_order": {"agree": 1, "disagree": 0}, "mean_difference": -0.1, "mean_absolute_difference_as_percent_of_the_mean_size": 8.3, "mean_absolute_difference_in_changes_between_members_as_percent_of_their_mean_size": 23.5}, "RPBE against r²SCAN+rVV10": {"on_each_member's_sign": {"agree": 2, "disagree": 0}, "on_each_pair's_order": {"agree": 1, "disagree": 0}, "mean_difference": -0.14, "mean_absolute_difference_as_percent_of_the_mean_size": 11.6, "mean_absolute_difference_in_changes_between_members_as_percent_of_their_mean_size": 70.6}}}, {"quantity": "the largest rise on the whole way from the reactants to the products, any desorption included, in eV", "methods_and_checks": ["Plane-wave PAW DFT on slabs in VASP 6.6.1, with no zero-point terms. A learned potential proposed the structures, r²SCAN+rVV10 converged them, and any other method is a single point on those. This sort of step hasn't been checked against measurements. Where 17 saddles from the same search were set against experiments, mostly for small molecules on silicon and metals, r²SCAN+rVV10's energy from the gas was off by 0.38 eV on average (70% of their mean size), and too low in 16. These checks, and any counts of repeated searches, are from calculations in our DFT code, another code. The quickest 26 of 28 steps that were searched afresh in both codes had the same sort of outcome, though in one a search found only a part of the path. Their r²SCAN+rVV10 barriers and other energies differed by a mean 0.018 eV (under 2%), and by at most 0.05 eV but for two reaction energies (0.13 and 0.28 eV), whose searches probably found different products. The other 2 weren't compared. RPBE has no dispersion term, so can put a state that dispersion binds, as it does a large adsorbed molecule, far too high. The methods' agreement is therefore also counted without it."], "members": [{"member": "H₂O", "note": "Its own record lists a doubt. It includes the relay's own desorption.", "r²SCAN+rVV10": 2.22, "HSE06-D3(BJ)": 2.04, "rev-vdW-DF2": 1.99, "RPBE": 1.37}, {"member": "none", "note": "Its own record lists a doubt. ", "r²SCAN+rVV10": 1.04, "HSE06-D3(BJ)": 1.08, "rev-vdW-DF2": 0.98, "RPBE": 1.02}], "agreement": {"margin": 0.03, "all methods but RPBE": {"on_each_member's_sign": {"agree": 2, "disagree": 0}, "on_each_pair's_order": {"agree": 1, "disagree": 0}}, "all methods": {"on_each_member's_sign": {"agree": 2, "disagree": 0}, "on_each_pair's_order": {"agree": 1, "disagree": 0}}, "HSE06-D3(BJ) against r²SCAN+rVV10": {"on_each_member's_sign": {"agree": 2, "disagree": 0}, "on_each_pair's_order": {"agree": 1, "disagree": 0}, "mean_difference": -0.07, "mean_absolute_difference_as_percent_of_the_mean_size": 6.7, "mean_absolute_difference_in_changes_between_members_as_percent_of_their_mean_size": 18.6}, "rev-vdW-DF2 against r²SCAN+rVV10": {"on_each_member's_sign": {"agree": 2, "disagree": 0}, "on_each_pair's_order": {"agree": 1, "disagree": 0}, "mean_difference": -0.145, "mean_absolute_difference_as_percent_of_the_mean_size": 8.9, "mean_absolute_difference_in_changes_between_members_as_percent_of_their_mean_size": 14.4}, "RPBE against r²SCAN+rVV10": {"on_each_member's_sign": {"agree": 2, "disagree": 0}, "on_each_pair's_order": {"agree": 1, "disagree": 0}, "mean_difference": -0.435, "mean_absolute_difference_as_percent_of_the_mean_size": 26.7, "mean_absolute_difference_in_changes_between_members_as_percent_of_their_mean_size": 70.3}}}, {"quantity": "the saddle's energy from the gas, in eV", "methods_and_checks": ["Plane-wave PAW DFT on slabs in VASP 6.6.1, with no zero-point terms. A learned potential proposed the structures, r²SCAN+rVV10 converged them, and any other method is a single point on those. This sort of step hasn't been checked against measurements. Where 17 saddles from the same search were set against experiments, mostly for small molecules on silicon and metals, r²SCAN+rVV10's energy from the gas was off by 0.38 eV on average (70% of their mean size), and too low in 16. These checks, and any counts of repeated searches, are from calculations in our DFT code, another code. The quickest 26 of 28 steps that were searched afresh in both codes had the same sort of outcome, though in one a search found only a part of the path. Their r²SCAN+rVV10 barriers and other energies differed by a mean 0.018 eV (under 2%), and by at most 0.05 eV but for two reaction energies (0.13 and 0.28 eV), whose searches probably found different products. The other 2 weren't compared. RPBE has no dispersion term, so can put a state that dispersion binds, as it does a large adsorbed molecule, far too high. The methods' agreement is therefore also counted without it."], "members": [{"member": "H₂O", "note": "Its own record lists a doubt.", "r²SCAN+rVV10": -1.44, "HSE06-D3(BJ)": -1.06, "rev-vdW-DF2": -1.14, "RPBE": -0.16}, {"member": "none", "note": "Its own record lists a doubt. ", "r²SCAN+rVV10": -0.35, "HSE06-D3(BJ)": -0.1, "rev-vdW-DF2": -0.18, "RPBE": 0.31}], "agreement": {"margin": 0.03, "all methods but RPBE": {"on_each_member's_sign": {"agree": 2, "disagree": 0}, "on_each_pair's_order": {"agree": 1, "disagree": 0}}, "all methods": {"on_each_member's_sign": {"agree": 1, "disagree": 1}, "on_each_pair's_order": {"agree": 1, "disagree": 0}}, "HSE06-D3(BJ) against r²SCAN+rVV10": {"on_each_member's_sign": {"agree": 2, "disagree": 0}, "on_each_pair's_order": {"agree": 1, "disagree": 0}, "mean_difference": 0.315, "mean_absolute_difference_as_percent_of_the_mean_size": 35.2, "mean_absolute_difference_in_changes_between_members_as_percent_of_their_mean_size": 11.9}, "rev-vdW-DF2 against r²SCAN+rVV10": {"on_each_member's_sign": {"agree": 2, "disagree": 0}, "on_each_pair's_order": {"agree": 1, "disagree": 0}, "mean_difference": 0.235, "mean_absolute_difference_as_percent_of_the_mean_size": 26.3, "mean_absolute_difference_in_changes_between_members_as_percent_of_their_mean_size": 11.9}, "RPBE against r²SCAN+rVV10": {"on_each_member's_sign": {"agree": 1, "disagree": 1}, "on_each_pair's_order": {"agree": 1, "disagree": 0}, "mean_difference": 0.97, "mean_absolute_difference_as_percent_of_the_mean_size": 108.4, "mean_absolute_difference_in_changes_between_members_as_percent_of_their_mean_size": 56.9}}}, {"quantity": "the adsorption energy, in eV", "methods_and_checks": ["Plane-wave PAW DFT on slabs in VASP 6.6.1, with no zero-point terms. A learned potential proposed the structures, r²SCAN+rVV10 converged them, and any other method is a single point on those. This sort of step hasn't been checked against measurements. Where 17 saddles from the same search were set against experiments, mostly for small molecules on silicon and metals, r²SCAN+rVV10's energy from the gas was off by 0.38 eV on average (70% of their mean size), and too low in 16. These checks, and any counts of repeated searches, are from calculations in our DFT code, another code. The quickest 26 of 28 steps that were searched afresh in both codes had the same sort of outcome, though in one a search found only a part of the path. Their r²SCAN+rVV10 barriers and other energies differed by a mean 0.018 eV (under 2%), and by at most 0.05 eV but for two reaction energies (0.13 and 0.28 eV), whose searches probably found different products. The other 2 weren't compared. RPBE has no dispersion term, so can put a state that dispersion binds, as it does a large adsorbed molecule, far too high. The methods' agreement is therefore also counted without it."], "members": [{"member": "H₂O", "note": "Its own record lists a doubt.", "r²SCAN+rVV10": -2.82, "HSE06-D3(BJ)": -2.42, "rev-vdW-DF2": -2.37, "RPBE": -1.28}, {"member": "none", "note": "Its own record lists a doubt.", "r²SCAN+rVV10": -1.39, "HSE06-D3(BJ)": -1.18, "rev-vdW-DF2": -1.16, "RPBE": -0.71}], "agreement": {"margin": 0.03, "all methods but RPBE": {"on_each_member's_sign": {"agree": 2, "disagree": 0}, "on_each_pair's_order": {"agree": 1, "disagree": 0}}, "all methods": {"on_each_member's_sign": {"agree": 2, "disagree": 0}, "on_each_pair's_order": {"agree": 1, "disagree": 0}}, "HSE06-D3(BJ) against r²SCAN+rVV10": {"on_each_member's_sign": {"agree": 2, "disagree": 0}, "on_each_pair's_order": {"agree": 1, "disagree": 0}, "mean_difference": 0.305, "mean_absolute_difference_as_percent_of_the_mean_size": 14.5, "mean_absolute_difference_in_changes_between_members_as_percent_of_their_mean_size": 13.3}, "rev-vdW-DF2 against r²SCAN+rVV10": {"on_each_member's_sign": {"agree": 2, "disagree": 0}, "on_each_pair's_order": {"agree": 1, "disagree": 0}, "mean_difference": 0.34, "mean_absolute_difference_as_percent_of_the_mean_size": 16.2, "mean_absolute_difference_in_changes_between_members_as_percent_of_their_mean_size": 15.4}, "RPBE against r²SCAN+rVV10": {"on_each_member's_sign": {"agree": 2, "disagree": 0}, "on_each_pair's_order": {"agree": 1, "disagree": 0}, "mean_difference": 1.11, "mean_absolute_difference_as_percent_of_the_mean_size": 52.7, "mean_absolute_difference_in_changes_between_members_as_percent_of_their_mean_size": 60.1}}}, {"quantity": "the reaction energy, in eV", "methods_and_checks": ["Plane-wave PAW DFT on slabs in VASP 6.6.1, with no zero-point terms. A learned potential proposed the structures, r²SCAN+rVV10 converged them, and any other method is a single point on those. This sort of step hasn't been checked against measurements. Where 17 saddles from the same search were set against experiments, mostly for small molecules on silicon and metals, r²SCAN+rVV10's energy from the gas was off by 0.38 eV on average (70% of their mean size), and too low in 16. These checks, and any counts of repeated searches, are from calculations in our DFT code, another code. The quickest 26 of 28 steps that were searched afresh in both codes had the same sort of outcome, though in one a search found only a part of the path. Their r²SCAN+rVV10 barriers and other energies differed by a mean 0.018 eV (under 2%), and by at most 0.05 eV but for two reaction energies (0.13 and 0.28 eV), whose searches probably found different products. The other 2 weren't compared. RPBE has no dispersion term, so can put a state that dispersion binds, as it does a large adsorbed molecule, far too high. The methods' agreement is therefore also counted without it. A relay comes back unchanged, so it can't change this energy. Any differences here only show which forms of the surface and the product each case's search found."], "members": [{"member": "H₂O", "note": "Its own record lists a doubt.", "r²SCAN+rVV10": -0.6, "HSE06-D3(BJ)": -0.38, "rev-vdW-DF2": -0.38, "RPBE": 0.09}, {"member": "none", "note": "Its own record lists a doubt. Its path ends as *GaF₂–F + H (on 1 O). ", "r²SCAN+rVV10": -0.6, "HSE06-D3(BJ)": -0.38, "rev-vdW-DF2": -0.39, "RPBE": 0.07}], "agreement": {"margin": 0.03, "all methods but RPBE": {"on_each_member's_sign": {"agree": 2, "disagree": 0}, "on_each_pair's_order": {"agree": 0, "disagree": 0, "too_close_to_tell": 1}}, "all methods": {"on_each_member's_sign": {"agree": 0, "disagree": 2}, "on_each_pair's_order": {"agree": 0, "disagree": 0, "too_close_to_tell": 1}}, "HSE06-D3(BJ) against r²SCAN+rVV10": {"on_each_member's_sign": {"agree": 2, "disagree": 0}, "on_each_pair's_order": {"agree": 0, "disagree": 0, "too_close_to_tell": 1}, "mean_difference": 0.22, "mean_absolute_difference_as_percent_of_the_mean_size": 36.7, "mean_absolute_difference_in_changes_between_members_as_percent_of_their_mean_size": null}, "rev-vdW-DF2 against r²SCAN+rVV10": {"on_each_member's_sign": {"agree": 2, "disagree": 0}, "on_each_pair's_order": {"agree": 0, "disagree": 0, "too_close_to_tell": 1}, "mean_difference": 0.215, "mean_absolute_difference_as_percent_of_the_mean_size": 35.8, "mean_absolute_difference_in_changes_between_members_as_percent_of_their_mean_size": null}, "RPBE against r²SCAN+rVV10": {"on_each_member's_sign": {"agree": 0, "disagree": 2}, "on_each_pair's_order": {"agree": 0, "disagree": 0, "too_close_to_tell": 1}, "mean_difference": 0.68, "mean_absolute_difference_as_percent_of_the_mean_size": 113.3, "mean_absolute_difference_in_changes_between_members_as_percent_of_their_mean_size": null}}}]}